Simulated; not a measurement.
{"title": "Dissociative adsorption, on bare Re(0001): N₂H₄ dissociates at its N–N bond", "sort": "dissociative adsorption", "process": "Steps of this sort occur in chemical vapour and atomic layer deposition. These molecules and this surface are one of many combinations that were calculated for comparison, and need not be a working process.", "equation": "N₂H₄ → NH₂* + NH₂*", "notation": "A star marks what is bound to the surface.", "surface": "bare Re(0001)", "molecules": ["N₂H₄, hydrazine"], "series": [{"series": "on several surfaces: N₂H₄ dissociates at its N–N bond", "what_changes": "the surface", "here": "bare Re(0001)"}], "method": {"slab": "The slab was cut from the bulk crystal, with 4 atomic layers. The lowest 2 are held at the bulk's places. The cell has r²SCAN+rVV10's own lattice constants. For this record DFT relaxed all but the 32 held atoms of the slab's 64 (Re₆₄), in a periodic cell of 11.01 by 11.01 Å at 120° (1.05 nm²) that is 22.5 Å high.", "dft": "Plane-wave PAW DFT in our DFT code, with a cutoff of 510 eV (around which the plane waves fade out), a 3×3 mesh of k-points centred on Γ, Gaussian smearing of 0.2 eV and a dipole correction. Each gas is one molecule in a box, at the same cutoff. Structures were converged on r²SCAN+rVV10's own forces, to 0.03 eV/Å unless a doubt says otherwise, by our optimiser, in which a learned potential only chooses the next point. Each energy is then a single point with a search for lower electronic states, magnetic ones included. The values in rev-vdW-DF2 and RPBE are such single points on r²SCAN+rVV10's structures, and not those methods' own minima or saddles. RPBE has no dispersion term, so can put a state that dispersion binds, as it does a large adsorbed molecule, far too high.", "search": "Paths were searched with the potential PET-MAD (PET-MAD-S 1.6, learned from r²SCAN without spin), with D3(BJ) added. From 2 choices of reacting atoms it relaxed 224 poses with the bonds half made, tried to climb from 32 of them to saddles, and drove the bonds from 20 other starts, and found 22 paths, repeats included. The choices were of these sorts: over one Re atom; with the molecule's N brought to a Re atom bonded to nine Re, and its N to a Re atom bonded to nine Re. A second learned potential made 140 further searches for saddles and relaxed 200 poses of the adsorbed gas. 2 of the lowest paths were then tried in DFT. The record gives one that runs downhill from the gas if there is one, and otherwise the lowest, preferring those without side reactions. Each saddle has a negative curvature in DFT, and was followed down on both sides. A lower path, or another reaction altogether, may exist. Any barrier between the gas and the path's start wasn't searched for in DFT.", "zero_point_terms": "They are harmonic, from the vibrations of 8 atoms at and around the reacting bonds, with all the others held. Each is for r²SCAN+rVV10's own states, and needn't suit a method whose value is between others.", "warnings": "The optimiser's points go through the program's interface for dynamics, which can warn of a trajectory's energy whenever the search jumps to an unrelated structure. A real change of electronic state at a given structure shows against its single point, and is then listed as a doubt."}, "known_errors": ["This sort of step missed our check against measurements. Against 10 barriers from the gas to the dissociation of H₂, CH₄ and NH₃ on elemental metals, derived from experiments, r²SCAN+rVV10 was off by 0.34 eV on average (55% of their mean size), and too low in 9. Of 24 differences over 0.3 eV between those cases, r²SCAN+rVV10 had the right sign in 24, and was off by 0.26 eV (35%) on average. Most of the references are for a rigid face, where ours relaxes. That of H₂ on Ru is on the way in from the gas, where ours is a later saddle. No precursor was checked.", "In 97 random steps of this kind, searched with one potential, a second search with twice the tries found a path more than 0.1 eV lower, or one with no barrier, in 16, where barriers averaged 0.9 eV. Three slower ones hadn't ended, and neither search can find a mechanism that wasn't among its routes.", "On our structures, mostly of non-metals, VASP's single points repeated 133 of r²SCAN+rVV10's barriers to 0.008 eV on average (1% of their mean size), and 159 reaction energies to 0.012 eV (1%). A finer k-mesh moved such values by under 0.01 eV on average (under 1%), and by 0.17 eV at most.", "Energies are electronic ones, extrapolated to no smearing, with no zero-point, thermal or entropy terms and no spin–orbit coupling. They hold for this slab and coverage, and the slab's size wasn't varied for this case."], "reacting_bonds": {"site_and_mechanism": "with the molecule's N brought to a Re atom bonded to nine Re, and its N to a Re atom bonded to nine Re", "bonds_to_break": ["N65–N66"], "pairs_that_the_search_drew_together": ["N65–Re53", "N66–Re49"]}, "outcome": "One saddle was found on the path.", "values": [{"quantity": "barrier", "definition": "The energy of the saddle less that of the path's start.", "eV": {"r²SCAN+rVV10": 0.39, "rev-vdW-DF2": 0.3, "RPBE": 0.28}, "agreement": "The slab's 2 methods with dispersion span 0.09 eV, or 23% of r²SCAN+rVV10's value.", "zero_point_term_to_add_eV": {"r²SCAN+rVV10": -0.11}}, {"quantity": "saddle's energy from the gas", "definition": "The energy of the saddle less that of the reactants apart. It's negative where the saddle lies below the gas's level.", "eV": {"r²SCAN+rVV10": -1.34, "rev-vdW-DF2": -1.24, "RPBE": -0.41}, "agreement": "The slab's 2 methods with dispersion agree on the sign, and span 0.10 eV, or 7% of r²SCAN+rVV10's value. RPBE, without dispersion, has the same sign as r²SCAN+rVV10.", "zero_point_term_to_add_eV": {"r²SCAN+rVV10": -0.03}}, {"quantity": "reverse barrier", "definition": "The energy of the saddle less that of the path's end.", "eV": {"r²SCAN+rVV10": 2.47, "rev-vdW-DF2": 2.2, "RPBE": 2.06}, "agreement": "The slab's 2 methods with dispersion span 0.27 eV, or 11% of r²SCAN+rVV10's value.", "zero_point_term_to_add_eV": {"r²SCAN+rVV10": 0.0}}, {"quantity": "adsorption energy", "definition": "The energy of the path's start less that of the reactants apart. It's negative where the gas binds, before it reacts. Only places near the reacting sites were searched.", "eV": {"r²SCAN+rVV10": -1.73, "rev-vdW-DF2": -1.54, "RPBE": -0.69}, "agreement": "The slab's 2 methods with dispersion agree on the sign, and span 0.19 eV, or 11% of r²SCAN+rVV10's value. RPBE, without dispersion, has the same sign as r²SCAN+rVV10.", "zero_point_term_to_add_eV": {"r²SCAN+rVV10": 0.08}}, {"quantity": "reaction energy", "definition": "The energy of the path's end less that of the reactants apart. It's negative where the step releases energy. The product is the minimum in which this path ends, and may not be the lowest.", "eV": {"r²SCAN+rVV10": -3.82, "rev-vdW-DF2": -3.44, "RPBE": -2.46}, "agreement": "The slab's 2 methods with dispersion agree on the sign, and span 0.38 eV, or 10% of r²SCAN+rVV10's value. RPBE, without dispersion, has the same sign as r²SCAN+rVV10.", "zero_point_term_to_add_eV": {"r²SCAN+rVV10": -0.03}}], "rate_constants": {"about": "log₁₀ of rates in s⁻¹ over one saddle at one site, by harmonic transition-state theory. Each takes its method's energies, and r²SCAN+rVV10's quantum vibrations of the atoms that the zero-point terms cover, with those under 50 cm⁻¹ raised to that. The spread is that of the methods with dispersion. It isn't the whole error, since tunnelling, other paths, anharmonic motion and the other atoms' entropy are left out. None is given where a barrier is too low for the theory, or from a molecule that the method binds by under 3kT. They haven't been checked against measurements, and aren't rates of growth or etching.", "tables": [{"of": "From the path's start over the saddle. The molecule can desorb instead, so this doesn't rank gases by how readily they react.", "rates": [{"celsius": 100, "log10_per_second": {"r²SCAN+rVV10": 8.8, "rev-vdW-DF2": 10.0, "RPBE": 10.3}, "spread_in_decades": 1.2}, {"celsius": 200, "log10_per_second": {"r²SCAN+rVV10": 9.7, "rev-vdW-DF2": 10.6, "RPBE": 10.9}, "spread_in_decades": 0.9}, {"celsius": 300, "log10_per_second": {"r²SCAN+rVV10": 10.3, "rev-vdW-DF2": 11.1, "RPBE": 11.3}, "spread_in_decades": 0.8}, {"celsius": 400, "log10_per_second": {"r²SCAN+rVV10": 10.7, "rev-vdW-DF2": 11.4, "RPBE": 11.6}, "spread_in_decades": 0.7}]}, {"of": "Backwards from the path's end over the saddle.", "rates": [{"celsius": 100, "log10_per_second": {"r²SCAN+rVV10": -20.5, "rev-vdW-DF2": -16.8, "RPBE": -14.8}, "spread_in_decades": 3.7}, {"celsius": 200, "log10_per_second": {"r²SCAN+rVV10": -13.4, "rev-vdW-DF2": -10.5, "RPBE": -8.9}, "spread_in_decades": 2.9}, {"celsius": 300, "log10_per_second": {"r²SCAN+rVV10": -8.7, "rev-vdW-DF2": -6.3, "RPBE": -5.1}, "spread_in_decades": 2.4}, {"celsius": 400, "log10_per_second": {"r²SCAN+rVV10": -5.5, "rev-vdW-DF2": -3.4, "RPBE": -2.4}, "spread_in_decades": 2.1}]}]}, "notes": ["A separate search over sites and conformers found no product of this equation alone that lies more than 0.05 eV below this path's."], "states": {"about": "All of these are r²SCAN+rVV10's, unless a key names another method. An atom's number is its place in the cell, and a bonded neighbour is any atom within about 1.3 times the sum of the covalent radii, which at a saddle can be a mere contact. Energies count from the surface before the step, with any arriving gas far away. An imaginary wavenumber is from DFT's curvature along a direction that the optimiser's model gave, so its size is a lower limit. Stiff vibrations are the harmonic ones above 1300 cm⁻¹, of the atoms around the reacting bonds alone. Where a molecule has no bound empty level, its LUMO is a state of its box. A d band's centre is taken from 10 eV below the Fermi level to 5 eV above. The dipole is the whole cell's, and is positive where its positive end is on top.", "in_order": [{"state": "the surface before the step", "is": "a minimum", "bonded_neighbours_Å": {"Re49": "9 Re at 2.62 to 2.75", "Re53": "9 Re at 2.62 to 2.75"}, "bader_charges_e": {"Re49": -0.08, "Re53": -0.08}, "work_function_eV": 5.12, "d_band_centres_from_the_fermi_level_eV": {"Re49": -0.62, "Re53": -0.62}, "dipole_e_Å": 0.11}, {"state": "the arriving gas", "is": "a molecule of N₂H₄", "lengths_Å": {"N65–N66": 1.43}, "stiff_vibrations_per_cm": [1305, 1338, 1673, 1686, 3441, 3453, 3547, 3556], "bonded_neighbours_Å": {"N65": "H68 1.01, H67 1.02, N66 1.43", "N66": "H69 1.01, H70 1.02, N65 1.43"}, "bader_charges_e": {"N65": -0.69, "N66": -0.69}, "homo_lumo_gap_eV": {"r²SCAN+rVV10": 5.77}}, {"state": "the path's start", "is": "a minimum", "energy_eV": -1.73, "lengths_Å": {"N65–N66": 1.48, "N65–Re53": 2.26, "N66–Re49": 2.26}, "stiff_vibrations_per_cm": [1383, 1586, 1604, 3401, 3411, 3493, 3503], "bonded_neighbours_Å": {"Re49": "N66 2.26, 9 Re at 2.66 to 2.79", "Re53": "N65 2.26, 9 Re at 2.65 to 2.79", "N65": "H68 1.02, H67 1.02, N66 1.48, Re53 2.26", "N66": "H70 1.02, H69 1.02, N65 1.48, Re49 2.26"}, "bader_charges_e": {"Re49": 0.1, "Re53": 0.1, "N65": -0.76, "N66": -0.76, "sum over the atoms from the gas": 0.12}, "work_function_eV": 3.73, "dipole_e_Å": 0.91}, {"state": "the saddle", "is": "a saddle", "energy_eV": -1.34, "lengths_Å": {"N65–N66": 1.87, "N65–Re53": 2.11, "N66–Re49": 2.11}, "imaginary_wavenumber_per_cm": 490, "stiff_vibrations_per_cm": [1495, 1522, 3420, 3425, 3532, 3534], "bonded_neighbours_Å": {"Re49": "N66 2.11, 9 Re at 2.70 to 2.79", "Re53": "N65 2.11, 9 Re at 2.69 to 2.79", "N65": "H67 1.02, H68 1.02, Re53 2.11", "N66": "H69 1.02, H70 1.02, Re49 2.11"}, "bader_charges_e": {"Re49": 0.19, "Re53": 0.19, "N65": -0.89, "N66": -0.89, "sum over the atoms from the gas": -0.2}, "work_function_eV": 3.92, "dipole_e_Å": 0.8}, {"state": "the path's end", "is": "a minimum", "energy_eV": -3.82, "lengths_Å": {"N65–N66": 5.5, "N65–Re53": 2.15, "N66–Re49": 2.15}, "stiff_vibrations_per_cm": [1571, 1576, 3392, 3393, 3478, 3479], "bonded_neighbours_Å": {"Re49": "N66 2.15, 9 Re at 2.67 to 2.84", "Re53": "N65 2.15, 9 Re at 2.67 to 2.84", "N65": "H68 1.02, H67 1.02, Re57 2.15, Re53 2.15", "N66": "H70 1.02, H69 1.02, Re61 2.15, Re49 2.15"}, "bader_charges_e": {"Re49": 0.15, "Re53": 0.15, "N65": -1.24, "N66": -1.24, "sum over the atoms from the gas": -0.96}, "work_function_eV": 4.21, "dipole_e_Å": 0.64, "other_bonds_since_the_reactants": "Re57–N65 and Re61–N66 formed"}]}, "structures": {"about": "Positions in Å of the reacting groups and the atoms that hold them, with the vacuum along +z. The slab is periodic in its plane, so two bonded atoms may be printed a cell apart. The minima and saddles are r²SCAN+rVV10's.", "the path's start": "Re49 1.39 0.79 12.68; Re53 4.12 0.79 12.68; Re57 6.88 0.80 12.61; Re61 -1.37 0.80 12.61; N65 3.49 0.82 14.86; N66 2.01 0.82 14.86; H67 3.82 1.66 15.33; H68 3.82 0.01 15.37; H69 1.68 1.66 15.33; H70 1.68 0.01 15.37", "the saddle": "Re49 1.39 0.78 12.74; Re53 4.11 0.78 12.74; Re57 6.87 0.80 12.60; Re61 -1.37 0.80 12.60; N65 3.69 0.82 14.81; N66 1.82 0.82 14.81; H67 3.89 1.67 15.33; H68 3.93 0.01 15.38; H69 1.62 1.67 15.33; H70 1.58 0.01 15.38", "the path's end": "Re49 1.42 0.76 12.71; Re53 4.09 0.77 12.71; Re57 6.92 0.76 12.71; Re61 -1.42 0.76 12.71; N65 5.50 1.03 14.30; N66 0.00 1.03 14.30; H67 5.50 1.88 14.86; H68 5.50 0.25 14.96; H69 0.00 1.88 14.86; H70 0.00 0.25 14.96"}, "run_times": ["search for the step's paths with the learned potential PET-MAD and D3(BJ) (70 atoms): 942 s on 16 vCPUs (Intel Xeon).", "first guesses at the step's saddles with the learned potential PET-MAD and D3(BJ) (70 atoms): 223 s on 16 vCPUs (Intel Xeon).", "searches for saddles and their ends with a learned potential, and not DFT, 3 runs (70 atoms): 6 to 53 s each on one shared H100.", "turning groups about their bonds, with no energies: 2 s on 4 vCPUs (AMD EPYC).", "relaxations with a learned potential, and not DFT, 2 runs (70 atoms): 8 to 30 s each on one shared H100.", "checks of the proposed structures with the learned potential PET-MAD and D3(BJ), 2 runs (70 atoms): 20 to 71 s each on 8 vCPUs (AMD EPYC, Intel Xeon).", "r²SCAN+rVV10 relaxation in our DFT code, with the learned potential PET-MAD choosing the steps, 5 runs (64 to 70 atoms): 88 to 522 s each on 16 vCPUs (AMD EPYC, Intel Xeon).", "r²SCAN+rVV10 single point in our DFT code, with a search for lower electronic states, 8 runs (64 to 70 atoms): 377 to 1,242 s each on 16 vCPUs (AMD EPYC, Intel Xeon).", "r²SCAN+rVV10 relaxation of a molecule in our DFT code, with the learned potential PET-MAD choosing the steps (6 atoms): 12 s on 8 vCPUs (AMD EPYC).", "r²SCAN+rVV10 single point of a molecule in our DFT code, with a search for lower electronic states (6 atoms): 12 s on 8 vCPUs (AMD EPYC).", "r²SCAN+rVV10 search for saddles and their ends in our DFT code, with the learned potential PET-MAD choosing the steps (70 atoms): 1,045 s on 16 vCPUs (AMD EPYC).", "search for the lowest product with the learned potential PET-MAD and D3(BJ) (70 atoms): 339 s on 16 vCPUs (AMD EPYC).", "rev-vdW-DF2 single point of a molecule in our DFT code, with a search for lower electronic states (6 atoms): 9 s on 8 vCPUs (AMD EPYC).", "RPBE single point of a molecule in our DFT code, with a search for lower electronic states (6 atoms): 5 s on 8 vCPUs (AMD EPYC).", "rev-vdW-DF2 single point in our DFT code, with a search for lower electronic states (64 atoms): 697 s on 16 vCPUs (Intel Xeon).", "RPBE single point in our DFT code, with a search for lower electronic states (64 atoms): 315 s on 16 vCPUs (Intel Xeon).", "rev-vdW-DF2 single points on 3 structures in our DFT code, with a search for lower electronic states (70 atoms): 1,217 s on 16 vCPUs (AMD EPYC 9755).", "RPBE single points on 3 structures in our DFT code, with a search for lower electronic states (70 atoms): 1,138 s on 16 vCPUs (AMD EPYC 9755).", "r²SCAN+rVV10 force constants by finite differences in our DFT code, 4 runs (64 to 70 atoms): 886 to 2,519 s each on 16 vCPUs (Intel Xeon, Intel Xeon 6975P-C).", "r²SCAN+rVV10 force constants by finite differences in our DFT code (6 atoms): 61 s on 8 vCPUs (AMD EPYC)."]}